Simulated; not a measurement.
{"conductor": "WSi2 (C11b)", "space_group": "I4/mmm (139)", "shape": "a free-standing wire along [100]", "atoms_in_the_bare_cut's_repeat": "W7Si14", "nominal_diameter_nm_at_r²SCAN's_lattice": 1.06, "series": ["The wires of WSi2 (C11b) along [100]"], "about": "The ballistic conductance counts the channels that are open along the current, with the atoms at rest. It's the most that this perfect periodic structure could pass, with ideal contacts, and isn't a resistivity: a real line conducts far less once it's longer than a mean free path, and roughness can scatter its surface's states most.", "method": "Plane-wave PAW DFT in VASP, in r²SCAN, PBEsol, RPBE and PBEsol+SOC, at 450 eV, with the datasets Si and W_sv, about 11 Å of vacuum and no dipole correction. The structure is r²SCAN's, and in PBEsol and RPBE it's scaled evenly to that method's own bulk volume, without being relaxed again. PBEsol+SOC adds spin–orbit coupling to PBEsol's converged potential, without further self-consistency. The self-consistent run, which gives the work function, has a Gaussian smearing of 0.06 eV, and k-points that span 60 Å or more. In its fixed potential we took the bands and their slopes at 75 k-points in r²SCAN, on a mesh that is 3 times as fine near the Fermi level. Our own script then continued each level linearly across its cell of that mesh, found the chemical potential at 300 K, and averaged the number of open channels over the electrons' energies. The bulk's values are calculated likewise, along the same direction. The nominal diameter and cross-section are those of a cylinder that holds the conductor's atoms at the bulk's mean volume for an atom. The excess energy is at 0 K, over as much of the bulk crystal as its atoms make. 1 fΩ m² is 10⁻¹⁵ Ω m², and one quantum is 77.5 µS.", "structure_found_by": "Of the round cuts of about this diameter through the crystal, we took the one that breaks the fewest bonds for its girth and keeps near the formula, by a count of bonds and not by DFT. It keeps r²SCAN's bulk lattice along its axis, in the shortest repeat. PBEsol relaxed all its atoms, both as cut and from a shaken start with no symmetry. The shaken one ended no lower, to within 7 meV, so r²SCAN then relaxed the other. Longer repeats and other packings weren't searched, so it needn't be the lowest form, and a real wire might reconstruct or break up. r²SCAN's relaxation has 0.1 eV of smearing, and k-points that span 40 Å or more. With those it also tried a start with parallel moments and one with mixed signs. The cell is 0.009 eV lower with moments, so it was relaxed again with them, and the other methods start from those. Each method's final run also started from larger moments, whose state is taken, with no further relaxation, if it's over 3 meV lower. r²SCAN was also searched again with its final run's settings, from parallel and mixed moments, and the lowest settled state is taken if it's over 3 meV lower, in that method alone and with no further relaxation. Another magnetic order may be lower still.", "tests": "Our sums gave free electrons' exact conductance within 1% in one, two and three dimensions, but they can miscount at a node or a small gap, usually upwards, unless the mesh there is very fine. Several metals' bulk conductances are within about 1% of those that a second code, our DFT code, gave by another method, and CoSi's and CuAl2's within 3%. A finer mesh moved most tested bulks' by at most about 1%. In six wires, of Cu, Ru, Mo, NiAl, CoSi and NbAs, a cutoff of 600 eV, 5 Å more vacuum or denser k-points in the self-consistent run moved r²SCAN's conductance by at most 1.3%, its excess energy by 0.2% and its work function by 0.09 eV (2%). Two other settings matter more. ", "lab_check": "The conductance hasn't been checked against measurements. The work functions missed our check, on 24 clean faces of ten elements, in films of 1.5 nm or more, against Derry, Kern and Worth's recommended values (as arXiv:1902.07811 quotes them). On average r²SCAN's were 0.28 eV (5.9%) off, PBEsol's 0.20 eV (4.2%) and RPBE's 0.41 eV (8.7%), mostly too low, where our mark was 5%. Their changes between faces were 38 to 43% off, against a mark of 35%, though about 89% had the right sign.", "doubts": ["Some of these results are doubtful; see the notes after them."], "results": {"r²SCAN": {"ballistic_conductance_along": {"[100]": {"in_quanta_of_2e2_over_h": 4.88, "per_area_of_the_cross_section_per_fOhm_m2": 0.431, "the_bulk's_per_fOhm_m2": 0.129, "over_the_bulk's": 3.35, "quanta_with_the_chemical_potential_shifted_by_eV": {"-0.2": 6.6, "-0.1": 4.22, "+0.1": 5.21, "+0.2": 6.65}, "percent_in_the_up_spin": 46, "conductivity_over_the_bulk's_if_all_states_had_one_lifetime": 1.41}}, "density_of_states_at_the_chemical_potential_per_eV_and_atom_of_the_conductor": 0.509, "the_bulk's_density_of_states": 0.0638, "work_function_eV": 4.77, "excess_energy_eV_per_atom": 0.829, "excess_energy_per_nominal_surface_J_m2": 2.61, "moments_in_the_atoms'_spheres_muB": {"least": -0.02, "most": 0.16, "sum": 0.62}}, "PBEsol": {"lengths_scaled_by": 0.9988, "ballistic_conductance_along": {"[100]": {"in_quanta_of_2e2_over_h": 4.16, "per_area_of_the_cross_section_per_fOhm_m2": 0.369, "the_bulk's_per_fOhm_m2": 0.136, "over_the_bulk's": 2.71, "quanta_with_the_chemical_potential_shifted_by_eV": {"-0.2": 6.88, "-0.1": 6.16, "+0.1": 4.5, "+0.2": 6.72}, "conductivity_over_the_bulk's_if_all_states_had_one_lifetime": 0.887}}, "density_of_states_at_the_chemical_potential_per_eV_and_atom_of_the_conductor": 0.707, "the_bulk's_density_of_states": 0.073, "work_function_eV": 4.81, "excess_energy_eV_per_atom": 0.875, "excess_energy_per_nominal_surface_J_m2": 2.77, "moments_in_the_atoms'_spheres_muB": "none"}, "RPBE": {"lengths_scaled_by": 1.0097, "ballistic_conductance_along": {"[100]": {"in_quanta_of_2e2_over_h": 4.42, "per_area_of_the_cross_section_per_fOhm_m2": 0.383, "the_bulk's_per_fOhm_m2": 0.131, "over_the_bulk's": 2.93, "quanta_with_the_chemical_potential_shifted_by_eV": {"-0.2": 6.77, "-0.1": 5.63, "+0.1": 4.74, "+0.2": 7.12}, "conductivity_over_the_bulk's_if_all_states_had_one_lifetime": 0.929}}, "density_of_states_at_the_chemical_potential_per_eV_and_atom_of_the_conductor": 0.777, "the_bulk's_density_of_states": 0.0739, "work_function_eV": 4.64, "excess_energy_eV_per_atom": 0.731, "excess_energy_per_nominal_surface_J_m2": 2.26, "moments_in_the_atoms'_spheres_muB": "none"}, "PBEsol+SOC": {"lengths_scaled_by": 0.9988, "ballistic_conductance_along": {"[100]": {"in_quanta_of_2e2_over_h": 5.2, "per_area_of_the_cross_section_per_fOhm_m2": 0.46, "the_bulk's_per_fOhm_m2": 0.131, "over_the_bulk's": 3.51, "quanta_with_the_chemical_potential_shifted_by_eV": {"-0.2": 5.45, "-0.1": 4.6, "+0.1": 4.82, "+0.2": 6.04}, "conductivity_over_the_bulk's_if_all_states_had_one_lifetime": 1.44}}, "density_of_states_at_the_chemical_potential_per_eV_and_atom_of_the_conductor": 0.585, "the_bulk's_density_of_states": 0.073}}, "agreement_on_the_conductance_per_area": {"[100]": {"range_across_methods_as_percent_of_their_mean": 22, "it_is": "above the bulk's in every method"}}, "inside_the_wire": {"about": "In r²SCAN. The shares of the conductance along [100] weigh each state by its projections on the atoms' spheres, which favour d orbitals.", "a_bond_joins_atoms_of_the_ideal_cut_within_A": 3.13, "percent_of_the_bulk's_bonds_lost": 25, "mean_change_in_a_bond's_length_percent": -1.3, "widest_distance_across_between_nuclei_A": 10.1, "percent_of_atoms_that_lost_a_bond": 62, "percent_of_the_conductance_on_those": 80}, "structure_in_r²SCAN": {"repeat_A": [[3.2138, 0.0, 0.0]], "currents'_directions": {"[100]": [1.0, 0.0, 0.0]}, "atoms_A": [["W", 0.0, 4.843, 9.266], ["Si", 1.607, 6.483, 10.563], ["Si", 1.607, 6.483, 7.97], ["Si", 1.607, 3.208, 10.571], ["Si", 1.607, 3.208, 7.962], ["Si", 0.0, 4.878, 11.808], ["Si", 0.0, 4.879, 6.724], ["W", 0.0, 7.965, 9.266], ["W", 0.0, 1.796, 9.266], ["Si", 0.0, 8.002, 11.81], ["Si", 0.0, 8.002, 6.723], ["W", 1.607, 6.414, 5.462], ["W", 1.607, 6.414, 13.071], ["W", 1.607, 3.377, 5.426], ["W", 1.607, 3.377, 13.107], ["Si", 0.0, 1.79, 11.862], ["Si", 0.0, 1.79, 6.671], ["Si", 1.607, 9.812, 10.456], ["Si", 1.607, 9.813, 8.077], ["Si", 0.0, 4.908, 14.338], ["Si", 0.0, 4.908, 4.195]], "their_moments_muB": [0.12, 0.0, 0.0, 0.0, 0.0, 0.0, 0.0, 0.05, -0.02, -0.01, -0.01, 0.15, 0.15, 0.06, 0.06, 0.0, 0.0, 0.01, 0.01, 0.0, 0.0]}, "notes_on_the_results": {"doubts": ["It has moments in r²SCAN, unlike the bulk in these runs. r²SCAN tends to overestimate a metal's moments, so they may be too large or spurious.", "The methods differ by over half on the largest moment, which is part of their spread.", "Its moments gain only 9 meV, on few k-points, and weren't checked on denser ones, which removed some such gains in other wires."]}, "run_times": ["r²SCAN relaxation of a bulk crystal, in VASP, 2 runs (3 atoms): 59 to 133 s each on 16 vCPUs (AMD EPYC, Intel Xeon).", "r²SCAN bands of a bulk crystal, in VASP (3 atoms): 1,541 s on 32 vCPUs (Intel Xeon).", "PBEsol relaxation of a bulk crystal, in VASP, 2 runs (3 atoms): 16 to 63 s each on 16 vCPUs (AMD EPYC, Intel Xeon).", "PBEsol bands of a bulk crystal, in VASP (3 atoms): 377 s on 32 vCPUs (Intel Xeon).", "RPBE relaxation of a bulk crystal, in VASP, 2 runs (3 atoms): 25 to 100 s each on 16 vCPUs (AMD EPYC, Intel Xeon).", "RPBE bands of a bulk crystal, in VASP (3 atoms): 729 s on 32 vCPUs (AMD EPYC).", "PBEsol bands with spin–orbit coupling of a bulk crystal, in VASP (3 atoms): 2,118 s on 32 vCPUs (Intel Xeon).", "PBEsol relaxation of a wire, in VASP, 2 runs (21 atoms): 394 to 449 s each on 32 vCPUs (AMD EPYC, Intel Xeon).", "r²SCAN relaxation of a wire, in VASP, 2 runs (21 atoms): 249 to 366 s each on 32 vCPUs (AMD EPYC, Intel Xeon).", "r²SCAN single point of a wire, in VASP, 5 runs (21 atoms): 485 to 1,501 s each on 32 vCPUs (AMD EPYC, Intel Xeon).", "r²SCAN bands of a wire, in VASP (21 atoms): 1,959 s on 32 vCPUs (Intel Xeon).", "r²SCAN single point of a bulk crystal, in VASP (3 atoms): 231 s on 16 vCPUs (AMD EPYC).", "PBEsol bands of a wire, in VASP (21 atoms): 1,299 s on 32 vCPUs (Intel Xeon).", "PBEsol single point of a wire, in VASP (21 atoms): 281 s on 32 vCPUs (AMD EPYC).", "PBEsol single point of a bulk crystal, in VASP (3 atoms): 91 s on 16 vCPUs (Intel Xeon).", "RPBE bands of a wire, in VASP (21 atoms): 1,112 s on 32 vCPUs (Intel Xeon).", "RPBE single point of a wire, in VASP (21 atoms): 240 s on 32 vCPUs (Intel Xeon).", "RPBE single point of a bulk crystal, in VASP (3 atoms): 87 s on 16 vCPUs (Intel Xeon).", "PBEsol bands with spin–orbit coupling of a wire, in VASP (21 atoms): 3,232 s on 32 vCPUs (AMD EPYC)."]}